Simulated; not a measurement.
{"formula": "FeCo7", "space_group": "Pmmm", "property": "magnetic ground state among collinear orders", "method": {"name": "r²SCAN", "program": "dft", "known_error": "On metals of V to Ni other than oxides and halides in our tests, it told rightly whether a magnet has a net moment or is an antiferromagnet in 82 of 96, made strong magnets' net moments 14% too large on average, and gave moments to 13 of 22 that have no magnetic order. Its competing phases and elements may have used any of our builds. Put on one zero, their energies agreed within 0.13 meV per atom in nine of ten, but about one magnetic run in fifty ended in another state."}, "notes": ["The moments are spins alone, and a site's is that within a sphere whose radius is about 0.4 of its atom's shortest bond.", "A label such as Co1 counts that element's sites, in the structure's order.", "Moments that are too large can reverse the polarisation's sign, as they do in iron.", "r²SCAN puts the magnetic metals Cr, Fe and Co too low in energy beside many of their compounds, so one that has been made can seem unstable, most of all where that element is among its competing phases.", "In our tests r²SCAN made most magnetic metals' net moments too large, a few by over half. A weak moment can be several times too large, and even a large one may not be real."], "caution": "Some of these results are doubtful; see the notes after them.", "values": {"magnetic_order": "ferromagnetic", "kind_of_order_is_decided_in_this_method": true, "net_moment_μB_per_formula_unit": 15.61, "magnetisation_T": 2.08, "site_moments_μB": {"Fe": 2.9, "Co1": 1.97, "Co2": 1.94, "Co3": 1.93, "Co4": 1.94}, "spin_polarisation_at_fermi_level_percent": -55, "list_of_orders": [{"order": "parallel spins", "energy_meV_per_magnetic_atom": 0}, {"order": "Co opposed to Fe (spins opposed in none of the Co3–Co4 pairs at 2.46 Å, none of the Co2–Co3 pairs at 2.48 Å, none of the Co1–Co2 pairs at 2.48 Å and all of the Co3–Fe pairs at 2.52 Å)", "energy_meV_per_magnetic_atom": 139}, {"order": "spins opposed in all of the Co3–Co4 pairs at 2.46 Å, none of the Co2–Co3 pairs at 2.48 Å, all of the Co1–Co2 pairs at 2.48 Å and none of the Co3–Fe pairs at 2.52 Å", "energy_meV_per_magnetic_atom": 175}]}, "structure": {"cell": {"a": 2.492, "b": 3.516, "c": 10.001}, "sites": [["Fe", "1a", 0, 0, 0], ["Co", "1c", 0, 0, 0.5], ["Co", "2q", 0, 0, 0.2517], ["Co", "2t", 0.5, 0.5, 0.1297], ["Co", "2t", 0.5, 0.5, 0.3761]], "relaxed_in": "r²SCAN", "starting_structure": "a calculated one from the Alexandria database"}, "ground_state": {"method": "r²SCAN", "program": "dft", "energy_above_hull_meV_per_atom": 52}, "notes_on_the_results": {"notes": ["By their coarse meshes of k-points, the list's energies can be several meV off.", "The polarisation is averaged over about 0.1 eV, and is negative since it favours the minority spin.", "Another structure of this formula, one from Alexandria in space group Fm-3m, lies 9 meV per atom below the crystal.", "This is the lowest state found from 40 collinear starts. The list's distances and energies, per Fe or Co atom, are from rougher runs with fewer k-points, on the structure relaxed from parallel spins. With the two compared states relaxed and with the full k-points, the best other state of this shape lies 136 meV per Fe or Co atom higher. One opposed order ends in a cell of another shape, which differs from this one by a strain of up to 23%, and lies 115 meV per Fe or Co atom above this state. That isn't a coupling of the spins. The list leaves out further states, from +193 up."]}}